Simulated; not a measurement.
{"formula": "Mg2GaAs", "space_group": "Cm", "property": "Bader charges", "method": {"name": "r²SCAN, with Bader's analysis of the density", "program": "our DFT code", "known_error": "In our tests on over 100 crystals, our DFT code's and VASP's mean charges of an element differed by 0.01 e in the median, and by about 0.3 e at most, in perchlorates, where our DFT code's match a calculation with all the electrons."}, "notes": ["Sites are numbered by element in the order of the structure's list, and are given only where an element's atoms differ by 0.05 e or more.", "A Bader charge is not an oxidation state: in a salt it's usually smaller, and in an alloy it also counts how the atoms share the space.", "Our own script averages the atoms' charges, and gives any maximum of the density on a bond between two like atoms of a non-metal or metalloid to those atoms.", "Electrons between the atoms, as in an electride, count as an atom's unless the density has a maximum there."], "caution": "The crystal's structure or ground state is in some doubt; see the notes after the results.", "values": {"mean_charges_e": {"Mg": 1.58, "Ga": -0.71, "As": -2.46}, "charges_of_unlike_sites_e": {"Mg1": 1.59, "Mg2": 1.6, "Mg3": 1.54, "Mg4": 1.59, "Ga1": -1.07, "Ga2": -0.34}, "mean_basin_volumes_Å3": {"Mg": 7.3, "Ga": 27.7, "As": 44.6}}, "structure": {"cell": {"a": 7.334, "b": 4.262, "c": 11.444, "beta": 103.81}, "sites": [["Mg", "2a", 0, 0, 0], ["Mg", "2a", 0.1515, 0, 0.6011], ["Mg", "2a", 0.4076, 0, 0.2109], ["Mg", "2a", 0.5978, 0, 0.8269], ["Ga", "2a", 0.4194, 0, 0.4492], ["Ga", "2a", 0.7448, 0, 0.4321], ["As", "2a", 0.6982, 0, 0.086], ["As", "2a", 0.9071, 0, 0.7584]], "relaxed_in": "r²SCAN", "starting_structure": "a calculated one from the Alexandria database"}, "ground_state": {"method": "r²SCAN", "program": "our DFT code", "energy_above_hull_meV_per_atom": 89, "magnetic_order": "none"}, "notes_on_the_results": {"notes": ["The remaining notes are on the crystal's structure and ground state.", "The crystal's relaxation moved far from the starting structure."]}, "run_times": {"this_property": ["Our DFT code, r²SCAN single point with Bader charges (8 atoms, 576 k-points): 15 s on 16 vCPUs (AMD EPYC)."]}}